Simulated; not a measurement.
{"formula": "LaBi3Mn4O12", "space_group": "Pm", "property": "effective masses", "method": {"name": "r²SCAN+U without spin–orbit coupling or phonons, as the bare bands' conductivity masses, averaged over each edge's carriers at 300 K", "program": "The DFT code and BoltzTraP2 26.3.1", "known_error": "We have no test on magnets, whose masses depend strongly on the functional and the U."}, "notes": ["A carrier's mass is the harmonic mean over directions.", "The distance to the next band is the least at one k-point, among the states within 0.1 eV of the edge.", "A density-of-states mass is that of one band with both spins which would hold as many carriers.", "The moments are held in their order, which a real crystal may have lost at 300 K. Another order, even of nearly the same energy, can halve or double a heavy mass.", "These masses can depend strongly on the U, and with the same U two codes differed by a quarter in one of our tests. Real carriers in such a crystal may hop as small polarons, which are left out.", "Coordinates of k are in the reciprocal axes of the conventional cell.", "The remaining notes are on the crystal's structure and ground state.", "In our tests on oxides, the gap in r²SCAN with a U missed measured ones by 0.5 eV on average, and was about as often too wide as too narrow.", "r²SCAN+U can choose the wrong magnetic order, or give one to a crystal that really has none."], "caution": "Some of these results are doubtful; see the notes after them.", "values": {"electron_mass_mₑ": 1.2, "electron_masses_by_direction_mₑ": {"along b": 0.49, "at 19° from [101]": 3.1, "at 23° from a": 4.4}, "electron_density_of_states_mass_mₑ": 1.4, "effective_density_of_conduction_states_at_300_K_per_cm3": 4.2e+19, "conduction_bottom_at": "Γ", "distance_to_the_next_conduction_band_of_its_spin_eV": 1.02, "distance_to_the_conduction_bottom_of_the_other_spin_eV": 2.07, "hole_mass_mₑ": 2.2, "hole_masses_by_direction_mₑ": {"at 9° from [101]": 1.4, "at 14° from [10−1]": 2.8, "along b": 2.9}, "hole_density_of_states_mass_mₑ": 3.2, "effective_density_of_valence_states_at_300_K_per_cm3": 1.5e+20, "valence_top_at": "near k = (0.26, 0.03, 0.11)", "distance_to_the_next_valence_band_of_its_spin_eV": 0.36, "distance_to_the_valence_top_of_the_other_spin_eV": 0.84}, "structure": {"cell": {"a": 5.452, "b": 7.635, "c": 5.878, "beta": 90.28}, "sites": [["La", "1a", -0.0011, 0, -0.0049], ["Bi", "1a", 0.4787, 0, 0.4999], ["Bi", "1b", 0.4939, 0.5, 0.3665], ["Bi", "1b", 0.9777, 0.5, 0.8662], ["Mn", "2c", 0.4858, 0.252, 0.9324], ["Mn", "2c", 0.9862, 0.2506, 0.4349], ["O", "1a", 0.5635, 0, 0.9087], ["O", "1a", 0.8899, 0, 0.4121], ["O", "1b", 0.0803, 0.5, 0.46], ["O", "1b", 0.3894, 0.5, 0.9672], ["O", "2c", 0.1975, 0.2133, 0.751], ["O", "2c", 0.2724, 0.2048, 0.2533], ["O", "2c", 0.6976, 0.2928, 0.6153], ["O", "2c", 0.7745, 0.2936, 0.1138]], "relaxed_in": "r²SCAN+U (U = 1.7 eV on Mn)", "starting_structure": "a calculated one from the Alexandria database"}, "ground_state": {"method": "r²SCAN+U", "program": "dft", "energy_above_hull_meV_per_atom": 27, "magnetic_order": "ferromagnetic"}, "notes_on_the_results": {"notes": ["The gap of these bands, 0.29 eV, is well under HSE06's, 1.60, but HSE06 can overstate the gaps of such compounds, so either may be the nearer.", "The real crystal may be a metal, without these band edges.", "The remaining notes are on the crystal's structure and ground state.", "The gap depends on the magnetic order: on the k-points of the final runs in r²SCAN+U, an order with opposed spins at +11.2 meV per Mn has a gap about 1.0 eV wider than the given order's."]}, "run_times": {"this_property": ["r²SCAN+U single point with band energies, 7 runs (20 atoms, 160 k-points, spin-polarised): from 26 s (bands at 1 k-point) to 96 s (bands at 320 k-points) on 16 vCPUs (AMD EPYC), summing to 7.2 min.", "BoltzTraP2, band interpolation and Boltzmann transport (20 atoms, 6 bands, 635 irreducible k-points): 46 s on 4 vCPUs (AMD EPYC).", "Together these used 2.0 vCPU-hours."]}}